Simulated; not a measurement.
{"material": "amorphous SiO₂/largely crystalline HfO₂ with an oxide layer of 75% Ca and 25% Ra", "family": "dipole layers between amorphous silica and largely crystalline hafnia", "design": {"dopant": "Ca", "codopant": "Ra", "share": 25}, "added_cations_1e14_per_cm2": {"Ca": 5.44, "Ra": 1.81}, "method": "Learned potentials made this structure. NEP89 quenched the two films, and PET-MAD relaxed them, and then, with every mass set to 25 u, melted the middle of the stack at 5000 K, held it at 3200 K for 4.5 ps, cooled it to 1400 K in 9 ps and then to 100 K, and relaxed it. r²SCAN at 500 eV (PAW, Γ point, dipole correction) then relaxed it for up to 12 steps, towards 0.12 eV/Å. Atoms tagged 0 stayed where the potentials put them, and those tagged 2 moved as one body. The undoped stacks' and crystalline oxides' values were calculated beforehand in the DFT code, with the same PAW files. A threshold shift is the vacuum step of a blank, which is the same stack with a layer of HfO₂, less this stack's.", "check_against_measurements": "This method missed its check: for six elements, differences between mean shifts were 0.32 V off, where 0.25 was allowed and predicting no change gives 0.44. That supports a large change's direction, and not its size. The other quantities are unchecked. No measured shift was compared for Ca. No measured shift was compared for Ra.", "limits": "There is no silicon channel, gate metal or fixed charge, and the layer was put at the interface by hand. The potentials have no explicit long-range electrostatics. PET-MAD's energies favour large dipoles more than r²SCAN's do, so it probably exaggerates differences between layers. The slab's free faces can set its gap. The melt's height is fixed by an assumed volume for each oxide, which the added thickness mostly repeats.", "note": "This is one small glass. Its step scatters from glass to glass by 0.6 to 1.2 V, depending on the layer, so only the mean of many is a prediction. A state's shares are as the DFT code divides it among the atoms, and another division would give other shares.", "zero_of_the_shifts": "The blank only adds HfO₂ to HfO₂, which should shift nothing, yet its vacuum step lies 0.26 ± 0.05 V from that of the stack with no layer, for an unknown cause. So the zero of these shifts is unsure by about that much, and those from the blank were mostly more negative than the measured ones.", "threshold_shift_of_all_cells_V": {"mean": -1.107, "standard_error": 0.083, "cells": 127, "mean_from_the_stack_with_no_layer": -0.846}, "r2SCAN": {"vacuum_step_hafnia_less_silica_eV": -0.43, "slab_gap_eV": 4.158, "highest_filled_state_shares": {"Si": 0.0, "O": 0.96, "Hf": 0.04, "Ca": 0.0, "Ra": 0.0}, "lowest_empty_state_shares": {"Si": 0.02, "O": 0.51, "Hf": 0.41, "Ca": 0.02, "Ra": 0.03}, "threshold_shift_V": -1.592, "largest_force_left_eV_per_angstrom": 0.08, "dopants": {"Ca": {"effective_coordination_number": 5.15, "oxygen_bond_angstrom": 2.342, "share_of_its_oxygens_on_Si": 0.68, "share_of_its_oxygens_on_Hf": 0.6}, "Ra": {"effective_coordination_number": 5.39, "oxygen_bond_angstrom": 2.78, "share_of_its_oxygens_on_Si": 0.0, "share_of_its_oxygens_on_Hf": 1.0}}, "Si_O_Si_bridges": 42, "oxygens_on_one_Si": 12, "O_O_bonds": 0}, "structure_from_the_learned_potentials": {"cell_angstrom": [10.5, 10.5, 29.0], "elements": "Si O Si O Si O Si Si O O O Si O Si O O O Si O O O O Si O Si O O O O Si O O O O O O Si Si Si Si Si O O O O O Si O O O O O O O O O Si O O O Si Si O O O Si O Si O O Si Si O O Hf Hf O O Hf O Hf O O O O Hf Hf O Hf O Hf O O Hf O O O O O Hf O Hf O O O O Hf O O O O Hf O O Hf O O Hf Hf O O Hf O Hf Hf O Hf O O O Hf O O O Hf O O O O O O Hf Hf O O O O Ca Ra O O Ca O Ca O Ca Ca Ca Ra O", "tags": "0101000011111101111111011001100100101110100001111000001000010100110100101212211221211221122211122111212111112212111122111222121212212212221212221111111111111111", "positions_angstrom": [[3.743, 9.258, 7.279], [4.667, 3.283, 11.203], [0.996, 9.025, 6.437], [3.953, 0.91, 10.486], [5.669, 6.847, 7.445], [3.729, 0.395, 7.492], [1.188, 6.043, 6.118], [9.689, 3.949, 5.886], [7.339, 6.703, 11.064], [3.885, 6.381, 12.235], [8.849, 4.764, 12.063], [8.709, 1.465, 9.307], [1.997, 7.118, 10.217], [1.228, 3.76, 10.863], [6.398, 7.084, 8.87], [9.144, 4.962, 15.518], [4.892, 1.306, 12.975], [7.898, 6.023, 12.408], [0.271, 4.545, 9.844], [9.09, 0.44, 10.488], [5.136, 3.789, 13.789], [0.158, 2.871, 11.718], [3.985, 4.706, 6.239], [9.545, 9.387, 12.426], [2.321, 3.501, 14.533], [5.349, 4.508, 5.313], [6.988, 3.467, 7.147], [8.602, 2.879, 10.106], [6.065, 10.03, 11.608], [10.188, 5.199, 8.552], [9.614, 4.097, 7.514], [3.59, 9.527, 12.346], [8.946, 6.193, 8.836], [3.477, 3.138, 6.478], [1.776, 4.952, 11.801], [4.702, 2.614, 8.559], [4.398, 2.85, 12.75], [9.043, 8.487, 13.755], [3.933, 2.456, 10.003], [4.295, 1.884, 7.175], [9.026, 3.156, 11.665], [2.595, 9.152, 6.129], [4.532, 5.652, 7.489], [8.241, 4.316, 5.181], [0.747, 9.041, 8.048], [2.374, 2.972, 10.019], [2.341, 6.513, 11.734], [8.715, 8.488, 9.91], [7.517, 8.948, 14.053], [8.18, 1.117, 6.143], [0.695, 7.567, 5.771], [9.844, 1.242, 8.152], [0.072, 10.287, 5.949], [0.232, 5.026, 5.3], [0.782, 9.318, 10.484], [2.716, 5.594, 5.714], [6.854, 4.629, 5.996], [5.634, 1.477, 6.362], [7.288, 1.22, 8.554], [8.111, 2.476, 12.755], [9.772, 1.103, 6.501], [9.675, 9.475, 10.789], [5.046, 8.304, 6.942], [3.22, 8.6, 8.672], [8.993, 6.962, 13.139], [7.874, 7.134, 9.585], [6.85, 6.189, 6.505], [1.696, 8.494, 9.348], [0.929, 5.877, 7.729], [10.278, 2.436, 5.702], [4.589, 0.128, 11.779], [7.044, 1.832, 7.057], [7.129, 0.385, 18.761], [3.051, 3.024, 21.806], [7.236, 1.537, 17.119], [1.802, 6.516, 23.393], [5.906, 4.771, 23.816], [9.67, 9.752, 17.732], [1.048, 10.293, 17.126], [0.656, 4.767, 23.819], [1.803, 3.018, 23.393], [4.383, 0.765, 20.046], [8.301, 3.018, 21.807], [5.743, 2.727, 17.427], [0.716, 3.476, 14.633], [9.714, 8.266, 22.288], [7.053, 3.019, 23.393], [7.167, 8.483, 19.553], [5.358, 4.607, 17.934], [0.658, 8.267, 23.813], [4.465, 8.27, 22.288], [5.58, 10.02, 22.003], [4.993, 5.236, 19.971], [10.039, 3.053, 19.449], [3.005, 2.7, 15.757], [0.658, 1.269, 23.816], [8.3, 6.522, 21.806], [9.682, 1.14, 20.16], [4.94, 9.338, 17.39], [6.15, 8.757, 15.753], [3.099, 4.772, 23.765], [6.512, 6.651, 20.125], [0.328, 6.515, 22.003], [6.313, 0.349, 15.676], [2.808, 2.81, 13.124], [2.156, 9.915, 15.589], [5.5, 9.709, 19.212], [4.725, 8.058, 20.156], [0.331, 3.019, 22.002], [3.049, 10.018, 21.805], [9.829, 4.801, 20.196], [9.715, 4.767, 22.29], [1.72, 9.471, 18.931], [9.8, 8.269, 20.2], [9.838, 3.219, 16.168], [7.065, 5.623, 18.56], [8.35, 1.272, 23.764], [1.802, 10.017, 23.39], [8.851, 9.85, 19.552], [3.34, 4.509, 18.019], [5.424, 5.305, 16.059], [9.716, 1.269, 22.289], [5.907, 1.269, 23.818], [7.051, 6.52, 23.392], [2.194, 2.94, 17.656], [3.1, 8.269, 23.763], [2.417, 0.547, 19.867], [3.099, 1.27, 23.758], [8.268, 2.179, 15.482], [8.347, 4.77, 23.761], [4.465, 4.77, 22.289], [1.507, 2.346, 19.54], [8.35, 8.269, 23.765], [8.299, 10.02, 21.807], [4.596, 5.787, 14.295], [5.579, 3.019, 22.004], [3.05, 6.519, 21.806], [5.908, 8.272, 23.816], [2.828, 0.974, 17.878], [0.326, 10.018, 22.003], [4.88, 7.754, 14.565], [4.467, 1.269, 22.287], [7.053, 10.019, 23.394], [5.579, 6.521, 22.002], [0.574, 1.68, 16.812], [6.611, 5.871, 13.339], [1.448, 7.259, 12.825], [7.249, 4.008, 14.575], [9.266, 6.74, 17.577], [7.344, 7.702, 16.644], [8.685, 2.796, 17.963], [0.294, 5.684, 13.918], [10.178, 8.526, 14.853], [4.004, 0.654, 15.968], [2.711, 5.09, 14.601], [1.595, 9.307, 13.513], [7.202, 0.615, 13.375], [5.455, 7.983, 12.236], [2.146, 6.664, 19.463], [0.496, 4.087, 17.757]]}, "structure_after_r2SCAN": {"cell_angstrom": [10.5, 10.5, 29.0], "elements": "Si O Si O Si O Si Si O O O Si O Si O O O Si O O O O Si O Si O O O O Si O O O O O O Si Si Si Si Si O O O O O Si O O O O O O O O O Si O O O Si Si O O O Si O Si O O Si Si O O Hf Hf O O Hf O Hf O O O O Hf Hf O Hf O Hf O O Hf O O O O O Hf O Hf O O O O Hf O O O O Hf O O Hf O O Hf Hf O O Hf O Hf Hf O Hf O O O Hf O O O Hf O O O O O O Hf Hf O O O O Ca Ra O O Ca O Ca O Ca Ca Ca Ra O", "tags": "0101000011111101111111011001100100101110100001111000001000010100110100101212211221211221122211122111212111112212111122111222121212212212221212221111111111111111", "positions_angstrom": [[3.743, 9.258, 7.279], [4.765, 3.213, 11.158], [0.996, 9.025, 6.437], [4.042, 0.835, 10.449], [5.669, 6.847, 7.445], [3.729, 0.395, 7.492], [1.188, 6.043, 6.118], [9.689, 3.949, 5.886], [7.381, 6.588, 11.07], [3.971, 6.277, 12.162], [8.952, 4.668, 12.031], [8.711, 1.439, 9.307], [2.027, 7.077, 10.204], [1.269, 3.692, 10.812], [6.398, 7.084, 8.87], [9.318, 4.657, 15.428], [5.058, 1.195, 12.894], [7.993, 5.911, 12.407], [0.311, 4.502, 9.805], [9.105, 0.398, 10.466], [5.275, 3.662, 13.735], [0.218, 2.772, 11.651], [3.985, 4.706, 6.239], [9.579, 9.333, 12.401], [2.468, 3.302, 14.473], [5.349, 4.508, 5.313], [6.988, 3.467, 7.147], [8.618, 2.848, 10.096], [6.159, 9.887, 11.524], [10.188, 5.199, 8.552], [9.614, 4.097, 7.514], [3.684, 9.449, 12.305], [8.946, 6.193, 8.836], [3.477, 3.138, 6.478], [1.834, 4.869, 11.754], [4.702, 2.614, 8.559], [4.542, 2.732, 12.695], [9.146, 8.362, 13.706], [3.978, 2.39, 10.003], [4.295, 1.884, 7.175], [9.089, 3.067, 11.651], [2.595, 9.152, 6.129], [4.532, 5.652, 7.489], [8.241, 4.316, 5.181], [0.747, 9.041, 8.048], [2.417, 2.887, 9.994], [2.424, 6.427, 11.705], [8.703, 8.453, 9.926], [7.593, 8.762, 13.946], [8.18, 1.117, 6.143], [0.695, 7.567, 5.771], [9.844, 1.242, 8.152], [0.072, 10.287, 5.949], [0.232, 5.026, 5.3], [0.789, 9.275, 10.471], [2.716, 5.594, 5.714], [6.854, 4.629, 5.996], [5.634, 1.477, 6.362], [7.288, 1.22, 8.554], [8.196, 2.37, 12.74], [9.772, 1.103, 6.501], [9.685, 9.436, 10.778], [5.046, 8.304, 6.942], [3.22, 8.6, 8.672], [9.135, 6.847, 13.069], [7.865, 7.101, 9.609], [6.85, 6.189, 6.505], [1.706, 8.457, 9.349], [0.929, 5.877, 7.729], [10.278, 2.436, 5.702], [4.704, 0.022, 11.715], [7.044, 1.832, 7.057], [7.442, 0.002, 18.665], [3.379, 2.599, 21.731], [7.431, 1.241, 17.078], [2.131, 6.091, 23.318], [6.234, 4.346, 23.741], [9.999, 9.354, 17.685], [1.316, 10.009, 17.087], [0.984, 4.342, 23.744], [2.131, 2.593, 23.317], [4.714, 0.378, 19.973], [8.629, 2.593, 21.732], [5.951, 2.461, 17.343], [0.867, 3.214, 14.545], [10.042, 7.841, 22.213], [7.381, 2.594, 23.318], [7.52, 8.086, 19.484], [5.516, 4.307, 17.914], [0.986, 7.842, 23.738], [4.793, 7.845, 22.213], [5.908, 9.595, 21.928], [5.35, 4.73, 19.975], [10.262, 2.674, 19.384], [3.181, 2.484, 15.668], [0.986, 0.844, 23.74], [8.628, 6.097, 21.731], [9.997, 0.733, 20.084], [5.199, 9.073, 17.373], [6.323, 8.517, 15.698], [3.427, 4.347, 23.69], [6.807, 6.258, 20.052], [0.657, 6.09, 21.928], [6.484, 0.108, 15.61], [2.951, 2.675, 13.038], [2.413, 9.602, 15.556], [5.836, 9.319, 19.178], [5.096, 7.618, 20.065], [0.659, 2.594, 21.927], [3.377, 9.593, 21.73], [10.126, 4.424, 20.132], [10.044, 4.342, 22.214], [2.043, 9.206, 18.888], [10.161, 7.864, 20.119], [10.018, 2.912, 16.084], [7.233, 5.345, 18.387], [8.678, 0.847, 23.689], [2.13, 9.592, 23.315], [9.165, 9.442, 19.489], [3.508, 4.244, 18.025], [5.495, 5.093, 16.038], [10.044, 0.844, 22.214], [6.235, 0.844, 23.743], [7.379, 6.094, 23.316], [2.384, 2.693, 17.588], [3.428, 7.844, 23.688], [2.736, 0.272, 19.788], [3.427, 0.846, 23.683], [8.41, 1.911, 15.416], [8.675, 4.345, 23.686], [4.793, 4.345, 22.214], [1.742, 2.042, 19.449], [8.678, 7.844, 23.69], [8.627, 9.595, 21.732], [4.707, 5.618, 14.303], [5.907, 2.594, 21.929], [3.378, 6.094, 21.731], [6.236, 7.847, 23.74], [3.079, 0.735, 17.802], [0.655, 9.593, 21.928], [4.981, 7.579, 14.527], [4.795, 0.844, 22.212], [7.381, 9.594, 23.319], [5.907, 6.096, 21.926], [0.787, 1.373, 16.706], [6.741, 5.735, 13.368], [1.538, 7.137, 12.824], [7.359, 3.827, 14.633], [9.511, 6.454, 17.468], [7.581, 7.46, 16.468], [8.9, 2.437, 17.901], [0.407, 5.46, 13.834], [10.285, 8.462, 14.788], [4.218, 0.421, 15.9], [2.808, 4.905, 14.56], [1.714, 9.185, 13.495], [7.347, 0.465, 13.359], [5.535, 7.871, 12.266], [2.155, 6.357, 19.503], [0.663, 3.774, 17.665]]}, "run_times": ["melt and quench of 2 cells with the learned potential PET-MAD, 64 runs (160 atoms): 3,443 to 6,582 s each on 4 vCPUs (AMD EPYC, Intel Xeon).", "r²SCAN relaxation, 127 runs (160 atoms): 231 to 2,718 s each on 16 vCPUs (AMD EPYC, Intel Xeon).", "HSE06 single point, 4 runs (160 atoms): 812 to 946 s each on 16 vCPUs (Intel Xeon)."]}